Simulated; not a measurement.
{"formula": "Zn(N3)2", "space_group": "C2", "property": "Seebeck coefficient against doping and temperature", "of": {"carriers": "electrons"}, "method": {"name": "Boltzmann equation at a constant relaxation time, on r²SCAN's bands with spin–orbit coupling", "program": "The DFT code and BoltzTraP2 26.3.1", "known_error": "In our only tests with gaps over 1 eV in r²SCAN, on three oxides and TiCoSb, whose gaps reach 2.2 eV, it fell short of all 14 measured coefficients, typically by a third."}, "notes": ["BoltzTraP2 interpolated the bands from 172 k-points that symmetry leaves distinct, and misses further points near the edges by about 1 meV.", "Each mass is that of one parabolic band with as many electrons and the same conductivity or Seebeck coefficient.", "While one sign of carrier conducts, the coefficient depends on how the relaxation time changes with energy, and not on its length. The second set of values has scattering in proportion to the density of states, which in doped crystals missed measurements by more, nearly always falling short, and sometimes had the wrong sign.", "The highest power factor is sought among the dopings of 10¹⁷ to 10²¹ per cm³ that give the coefficient the carriers' own sign, and leave the Fermi level within 0.5 eV of the gap.", "Doping only moves the Fermi level in the static crystal's bands, which is crude at 10²¹ per cm³. Phonon drag and polarons are left out, and whether the crystal can be so doped or so heated isn't calculated.", "The remaining notes are on the crystal's structure and ground state.", "r²SCAN makes azides too stable beside N₂. So an azide can seem stable though the real one would release energy by giving off N₂.", "The gap in r²SCAN is typically 20 to 30% too narrow, by our tests."], "caution": "Some of these results are doubtful; see the notes after them.", "structure": {"cell": {"a": 10.97, "b": 5.635, "c": 7.185, "beta": 117.37}, "sites": [["Zn", "4c", 0.1412, 0, 0.931], ["N", "2a", 0, 0.4399, 0], ["N", "2a", 0, 0.641, 0], ["N", "2a", 0, 0.8579, 0], ["N", "2b", 0, 0.1806, 0.5], ["N", "4c", 0.0848, 0.1899, 0.6738], ["N", "4c", 0.1555, 0.6727, 0.4965], ["N", "4c", 0.1875, 0.6871, 0.6706], ["N", "4c", 0.2191, 0.7072, 0.856]], "relaxed_in": "r²SCAN", "starting_structure": "a calculated one from the Materials Cloud three-dimensional crystals database, as copied in the data set Massive Atomic Diversity"}, "values": {"net_doping_per_cm3": [1e+18, 1e+19, 1e+20, 1e+21], "seebeck_coefficient_microvolt_per_K": {"300 K": [-621, -424, -231, -58], "600 K": [-689, -491, -293, -101], "900 K": [-727, -529, -330, -136]}, "seebeck_coefficient_with_scattering_by_density_of_states_microvolt_per_K": {"300 K": [-560, -364, -185, -37], "600 K": [-650, -452, -257, -67], "900 K": [-693, -494, -296, -103]}, "seebeck_coefficient_by_axis_microvolt_per_K": {"best conducting": {"300 K": [-624, -426, -233, -61], "600 K": [-691, -493, -295, -101], "900 K": [-726, -527, -329, -132]}, "second": {"300 K": [-622, -424, -230, -53], "600 K": [-684, -486, -288, -92], "900 K": [-720, -522, -324, -128]}, "third": {"300 K": [-573, -376, -188, -87], "600 K": [-709, -512, -321, -181], "900 K": [-809, -611, -416, -244]}}, "conductivity_over_relaxation_time_1e18_per_ohm_m_s": {"300 K": [0.018, 0.18, 1.8, 15], "600 K": [0.015, 0.15, 1.5, 12], "900 K": [0.011, 0.11, 1.1, 9.2]}, "conductivity_over_relaxation_time_by_axis_1e18_per_ohm_m_s": {"best conducting": {"300 K": [0.033, 0.33, 3.3, 28], "600 K": [0.028, 0.28, 2.8, 23], "900 K": [0.022, 0.22, 2.1, 17]}, "second": {"300 K": [0.019, 0.19, 1.8, 15], "600 K": [0.015, 0.15, 1.5, 12], "900 K": [0.011, 0.11, 1.1, 8.9]}, "third": {"300 K": [0.0018, 0.018, 0.16, 0.98], "600 K": [0.0013, 0.013, 0.12, 1.1], "900 K": [0.0013, 0.013, 0.13, 1.3]}}, "fermi_level_above_the_conduction_band_bottom_eV": {"300 K": [-0.12, -0.06, 0.01, 0.13], "600 K": [-0.3, -0.18, -0.06, 0.11], "900 K": [-0.5, -0.32, -0.14, 0.07]}, "conductivity_mass_in_electron_masses": {"300 K": [1.6, 1.6, 1.6, 1.9], "600 K": [1.9, 1.9, 1.9, 2.3], "900 K": [2.5, 2.5, 2.5, 3.1]}, "seebeck_mass_in_electron_masses": {"300 K": [2.7, 2.7, 2.7, 2.0], "600 K": [2.3, 2.3, 2.2, 1.8], "900 K": [2.0, 2.0, 2.0, 1.8]}, "highest_power_factor_over_relaxation_time_1e10_W_per_m_K2_s": {"300 K": 11, "600 K": 17, "900 K": 19}, "doping_at_that_power_factor_per_cm3": {"300 K": 2e+20, "600 K": 4e+20, "900 K": 5e+20}, "seebeck_coefficient_at_that_power_factor_microvolt_per_K": {"300 K": -160, "600 K": -182, "900 K": -190}, "gap_of_these_bands_eV": 3.97}, "ground_state": {"method": "r²SCAN", "program": "dft", "energy_above_hull_meV_per_atom": 415, "magnetic_order": "none"}, "notes_on_the_results": {"notes": ["The bands have a gap of 3.97 eV, against a gap of 3.97 eV without spin–orbit coupling.", "Within 0.3 eV of their bottom, the conduction bands have minima at Γ (one valley) and at the zone-boundary point k = (1, 0, 0) (one valley, 0.30 eV higher). Here k is in the reciprocal axes of the conventional cell. Valleys with a barrier of under 15 meV between them count as one.", "The values without an axis are for grains of all orientations side by side. In so low a symmetry the axes are the conductivity's principal ones, which are found anew at each doping and temperature. It can conduct under 5% as well along the third as it does at best, so the coefficient there is of little use."]}, "run_times": {"this_property": ["r²SCAN+SOC single point with band energies, 3 runs (14 atoms, 48 k-points): from 10 s (bands at 13 k-points) to 35 s (bands at 132 k-points) on 16 vCPUs (AMD EPYC), summing to 64 s.", "BoltzTraP2, band interpolation and Boltzmann transport (14 atoms, 22 bands, 172 irreducible k-points): 11 s on 4 vCPUs (AMD EPYC).", "BoltzTraP2, band interpolation and search for valleys (14 atoms, 22 bands, 172 irreducible k-points): 5 s on 4 vCPUs (AMD EPYC).", "Together these used 18 vCPU-minutes."]}}